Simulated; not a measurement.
{"formula": "NaMnO2", "space_group": "C2/m", "property": "relaxed structure and formation energy", "method": {"name": "r²SCAN+U (U = 1.7 eV on Mn)", "program": "dft", "known_error": "On oxides and halides with a U in our tests, it missed measured formation enthalpies by 0.03 eV per atom and volumes by 1% on average. Its competing phases and elements may have used any of our builds. Put on one zero, their energies agreed within 0.13 meV per atom in nine of ten, but about one magnetic run in fifty ended in another state."}, "notes": ["A learned potential took the relaxation's first steps, and DFT finished it. No distortion of lower symmetry was looked for, except any that an order of spins or orbitals brings, so the crystal may be unstable against one.", "The hull is built from a list of measured and predicted phases of these elements, in the same method. Most of those were relaxed by a learned potential and then loosely by DFT, which in a few left the potential's cell as it was.", "The energies of the metals with a U, and of O₂, F₂ and Cl₂, each have a shift that is fitted to measured formation enthalpies.", "The formation energy is relative to bcc Na, Mn's fitted energy and O₂'s fitted energy.", "Its gap is called direct or indirect in the zone of the magnetic cell, which is twice as large as the crystal's primitive cell and folds its bands.", "In our tests on oxides, the gap in r²SCAN with a U missed measured ones by 0.5 eV on average, and was about as often too wide as too narrow.", "r²SCAN+U can choose the wrong magnetic order, or give one to a crystal that really has none."], "caution": "Some of these results are doubtful; see the notes after them.", "values": {"formation_energy_eV_per_atom": -2.048, "energy_above_hull_meV_per_atom": 0, "band_gap_eV": 2.18, "gap_is_direct": false, "least_direct_gap_eV": 2.23, "density_g_per_cm3": 4.23, "volume_Å3_per_atom": 10.79, "magnetic_order": "antiferromagnetic", "kind_of_order_is_decided_in_this_method": true, "net_moment_μB_per_formula_unit": 0.0, "dimensions_of_bonding": 3, "is_polar": false, "nearest_neighbours_Å": {"Mn–O": 1.93, "Na–O": 2.34}, "neighbours": {"Na": "6 O (4 at 2.34 and 2 at 2.41 Å) [NaO₆ octahedron, angles 76 to 104°]", "Mn": "6 O (4 at 1.93 and 2 at 2.40 Å) [MnO₆ octahedron, uneven bonds, angles 84 to 96°]", "O": "3 Mn (2 at 1.93 and 1 at 2.40 Å, the nearest two 96° apart) and 3 Na (2 at 2.34 and 1 at 2.41 Å)"}, "shortest_distances_of_other_pairs_Å": {"Na–Na": 2.87, "Mn–Mn": 2.87, "Na–Mn": 3.15}, "lowest_mixture_of_other_formulas": [{"formula": "Na7Mn5O12", "space_group": "C2/m", "share_of_atoms": 0.545, "formation_energy_eV_per_atom": -1.97, "structure_is_by_analogy": true}, {"formula": "Na2Mn3O5", "space_group": "P-1", "share_of_atoms": 0.455, "formation_energy_eV_per_atom": -2.005, "structure_is_by_analogy": true}], "energy_above_that_mixture_meV_per_atom": -62}, "measured": ["Measured at an unlisted temperature: a = 5.630 Å, b = 2.860 Å, c = 5.770 Å and β = 112.90° (Parant et al., Journal of Solid State Chemistry 3, 1, 1971; COD 1527918). The relaxed volume is 0.8% larger. In the measured cell, the relaxed fractional coordinates put every atom within 0.10 Å of its measured place.", "The measured magnetic order is antiferromagnetic, by neutron diffraction, on a powder, at low temperature (quoted by Orlandi et al., arXiv:1807.10995, 2018).", "The measured ordered moment of its Mn atoms is 2.92 μB (quoted by Matsubara et al., arXiv:2006.16660, 2020).", "The measured Néel temperature is 45 K (quoted by Zorko et al., Scientific Reports, 2015).", "The measured voltage against the metal of its Na atoms is 2.63 V, from about Na₀.₉₃MnO₂ to about Na₀.₇₀MnO₂, at room temperature, by potentiostatic intermittent titration, on a powder (Ma et al., Journal of The Electrochemical Society, 2011).", "A real order can be non-collinear, or repeat over a longer distance than any of the few arrangements that are calculated.", "An ordered moment that is measured by neutrons includes the orbital part, and in an antiferromagnet is lowered by zero-point fluctuations of the spins, while a calculated one is the spin within a sphere.", "Measured on NaMnO2 (β, Pmmn): density 4.2 g/cm³.", "Measured: volume 10.70 Å³/atom (diffraction)."], "structure": {"cell": {"a": 5.675, "b": 2.867, "c": 5.774, "beta": 113.26}, "sites": [["Na", "2a", 0, 0, 0], ["Mn", "2d", 0, 0.5, 0.5], ["O", "4i", 0.2059, 0, 0.7061]], "relaxed_in": "r²SCAN+U (U = 1.7 eV on Mn)", "before_relaxation": {"source": "a measured one from the Crystallography Open Database", "space_group": "C2/m", "cell": {"a": 5.63, "b": 2.86, "c": 5.77, "beta": 112.9}, "sites": [["Na", "2a", 0, 0, 0], ["Mn", "2d", 0, 0.5, 0.5], ["O", "4i", 0.222, 0, 0.705]]}}, "notes_on_the_results": {"notes": ["Through its 6 O, Na shares edges with 6 Na and 6 Mn, and corners with 6 Mn. Through its 6 O, Mn shares edges with 6 Na and 6 Mn, and corners with 6 Na.", "Another structure of this formula, a measured one (COD 1527537) in space group Pmmn, lies 2 meV per atom below the crystal, which counts as a tie, and has nearly the same volume.", "The relaxed crystal is itself among the listed phases, one from the Materials Project, and the Materials Project or the COD lists a sample in its space group.", "Occupations of the d shells' natural orbitals, out of 1 for each spin, with U = 1.7 eV on Mn: Mn, majority 1.00 × 3, 0.98, 0.47 and minority 0.26, 0.13, 0.09, 0.08, 0.07.", "The electrons with a U may settle in several states, and this is the lowest that a search found in this cell."]}, "run_times": {"relaxation_and_ground_state": ["r²SCAN+U single point, 17 runs (spin-polarised): from 5 s (4 atoms, 192 k-points, light settings) to 13 s (4 atoms, 882 k-points) on 4 vCPUs (AMD EPYC), summing to 2.2 min.", "r²SCAN+U single point, 3 runs (spin-polarised): from 5 s (16 atoms, 64 k-points, light settings) to 11 s (8 atoms, 504 k-points) on 16 vCPUs (AMD EPYC), summing to 23 s.", "r²SCAN+U search for the lowest filling of the orbitals, 2 runs (spin-polarised, light settings): 4 s (4 atoms, 64 k-points) and 5 s (8 atoms, 40 k-points) on 4 vCPUs (AMD EPYC).", "r²SCAN+U relaxation (4 atoms, 192 k-points, spin-polarised, 6 steps): 11 s on 4 vCPUs (AMD EPYC).", "r²SCAN+U relaxation (8 atoms, 112 k-points, spin-polarised, 6 steps): 8 s on 16 vCPUs (AMD EPYC).", "r²SCAN+U single point with band energies, 3 runs (8 atoms, 504 k-points, spin-polarised): from 9 s (bands at 45 k-points) to 14 s (bands at 376 k-points) on 16 vCPUs (AMD EPYC), summing to 33 s.", "Together these used 27 vCPU-minutes."]}}